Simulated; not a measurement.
{"formula": "YScIr2", "space_group": "Cmmm", "property": "plasma frequency and Fermi velocity", "method": {"name": "r²SCAN", "program": "The DFT code and BoltzTraP2 26.3.1", "known_error": "In our tests on 28 metals, its plasma frequencies missed the measured ones by 13% in the median and were mostly too high, most of all in the magnets Fe and FeSn, at 1.7 and 2.6 times the measured."}, "notes": ["BoltzTraP2 interpolated the bands from 3067 irreducible k-points. The sums over the Fermi surface are at 300 K, without spin–orbit coupling. The plasma frequency is Drude's, unscreened. All electrons are taken to have one mean free path λ, which isn't calculated. Correlations that make electrons heavier are left out."], "caution": "The crystal's structure or ground state is in some doubt; see the notes after the results.", "values": {"plasma_frequency_eV": 4.84, "rms_fermi_velocity_1e5_m_per_s": 7.35, "resistivity_times_mean_free_path_1e-16_ohm_m2": 16.8, "lowest_plasma_frequency_eV": 4.27, "highest_plasma_frequency_eV": 5.77, "resistivity_times_mean_free_path_along_best_axis_1e-16_ohm_m2": 10.5, "resistivity_times_mean_free_path_along_worst_axis_1e-16_ohm_m2": 24.6}, "structure": {"cell": {"a": 6.57, "b": 6.762, "c": 3.291}, "sites": [["Y", "2a", 0, 0, 0], ["Sc", "2b", 0.5, 0, 0], ["Ir", "4f", 0.25, 0.25, 0.5]], "relaxed_in": "r²SCAN", "starting_structure": "a calculated one from the Alexandria database"}, "ground_state": {"method": "r²SCAN", "program": "dft", "energy_above_hull_meV_per_atom": 62, "magnetic_order": "none"}, "notes_on_the_results": {"notes": ["The plasma frequency is 5.77 eV along b, 4.34 along c and 4.27 along a, with a root mean square of 4.84. On their own k-mesh, these sums have 0.30 states per eV and atom at the Fermi level.", "The resistivity times λ is 10.5 × 10⁻¹⁶ Ω m² along b, 23.6 along c and 24.6 along a, with a harmonic mean of 16.8.", "The remaining notes are on the crystal's structure and ground state.", "Another structure of this formula, one from Alexandria in space group P4/mmm, lies 34 meV per atom below the crystal."]}, "run_times": {"this_property": ["r²SCAN single point with band energies, 5 runs (4 atoms, 600 k-points): from 14 s (bands at 172 k-points) to 21 s (bands at 320 k-points) on 4 vCPUs (Intel Xeon), summing to 86 s.", "r²SCAN single point with band energies, 3 runs (4 atoms, 600 k-points): from 9 s (bands at 1,110 k-points) to 20 s (bands at 1,534 k-points) on 16 vCPUs (Intel Xeon), summing to 41 s.", "BoltzTraP2, band interpolation and Boltzmann transport, 4 runs (4 atoms): from 10 s (6 bands, 172 irreducible k-points) to 71 s (7 bands, 3,067 irreducible k-points) on 4 vCPUs (AMD EPYC), summing to 1.9 min.", "Together these used 24 vCPU-minutes."]}}